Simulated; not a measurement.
{"formula": "SiO2", "space_group": "C2/c", "property": "orbital make-up of the electronic states", "method": {"name": "r²SCAN, with Löwdin's projections of the states", "program": "our DFT code", "known_error": "In our tests on 61 crystals, our DFT code and VASP agreed within 0.05 eV on a centre and 1 point on a share nine times in ten, but another choice of orbitals often changes a share by 10 to 60% of itself, and typically moves a centre by 0.1 eV, or by 0.3 for an early metal's d and 0.7 for a metal's p."}, "notes": ["Our DFT code projects the states on free atoms' orbitals, made orthogonal by Löwdin's method, and our own script averages over energy, so counts and shares are approximate.", "A shell's centre is the mean energy of the middle 80% of its filled states, over all its element's atoms, and its marks are the means around their 10% and 90% points. Its count includes its share of the bonds, so a formally empty shell has one too.", "What a shell has below the lowest energy that is counted, as in the 2s bands of N, O and F, is left out, so its count can be short.", "Energies are from the valence-band top, and states are counted down to −12 eV. A shell may have gaps between its marks, so its centre is a mean and needn't be a level. Weight in a distant band can pull a mark far out, and the centre too.", "The shares of the highest filled and the lowest empty state are means over any states that are degenerate with them. Those within 0.3 eV can differ, since a flatter band nearby can outweigh that state.", "The remaining notes are on the crystal's structure and ground state.", "A crystal with this formula and space group has been made, but this one began from another, predicted structure, and needn't have the same arrangement of atoms.", "The gap in r²SCAN is typically 20 to 30% too narrow, by our tests."], "caution": "Some of these results are doubtful; see the notes after them.", "values": {"filled_shells": {"Si 3p": {"electrons_per_atom": 0.9, "centre_eV": -4.57, "lower_mark_eV": -6.8, "upper_mark_eV": -1.7}, "O 2p": {"electrons_per_atom": 5.2, "centre_eV": -2.71, "lower_mark_eV": -6.8, "upper_mark_eV": -0.4}}, "shares_within_0.3_eV_of_the_valence_band_top_percent": {"O 2p": 98, "the rest": 1}, "shares_within_0.3_eV_of_the_conduction_band_bottom_percent": {"Si 3p": 6, "O 2p": 2, "the rest": 91}, "shares_of_the_highest_filled_state_percent": {"O 2p": 99, "the rest": 1}, "shares_of_the_lowest_empty_state_percent": {"O 2p": 2, "the rest": 98}}, "structure": {"cell": {"a": 10.795, "b": 8.566, "c": 5.103, "beta": 114.13}, "sites": [["Si", "8f", 0.1575, 0.1003, 0.8659], ["O", "4c", 0.25, 0.25, 0], ["O", "4e", 0, 0.8488, 0.25], ["O", "8f", 0.1902, 0.0355, 0.6043]], "relaxed_in": "r²SCAN", "starting_structure": "a calculated one from the Alexandria database"}, "ground_state": {"method": "r²SCAN", "program": "our DFT code", "energy_above_hull_meV_per_atom": 19, "magnetic_order": "none"}, "notes_on_the_results": {"notes": ["The rest of the states lies in shells that aren't named, such as most elements' outer s, or in no orbital, as between the atoms. At the conduction-band bottom it is so large that the named shells are a poor description.", "The remaining notes are on the crystal's structure and ground state.", "The crystal lies 19 meV per atom above another structure of this formula, a measured one (COD 9005017) in space group P3_221."]}, "run_times": {"this_property": ["Our DFT code, r²SCAN single point with density of states (12 atoms, 96 k-points, 972-point k-mesh for the density of states): 22 s on 16 vCPUs (Intel Xeon)."]}}